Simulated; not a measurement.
{"formula": "NaMn6(P3O10)(P2O7)2", "space_group": "P2_1/m", "property": "electric field gradients and quadrupole couplings", "method": {"name": "r²SCAN+U (U = 1.7 eV on Mn)", "program": "dft", "known_error": "In our tests on 74 crystals, none a known magnet or with a U, 83 quadrupole couplings lay typically 10% from the measured ones, but small ones can be far off, and in four salts with nearly degenerate d orbitals Fe's Mössbauer splittings were mostly 1.6 to 3 times too large."}, "notes": ["The gradients are for atoms at rest. Vzz is the tensor's principal value of largest size. A coupling is the size of eQVzz/h, for the isotope's tabulated quadrupole moment Q (Stone, IAEA, INDC(NDS)-0833, 2021). A site's number counts its element's sites in the structure's order.", "The gradients are those of the magnetic state, whose order, uneven filling of the orbitals or slight distortion can give a site a gradient or an asymmetry that the structure's symmetry forbids. Where it makes a site's atoms differ, the largest is given. An NQR line leaves out the hyperfine field of that order, which would split it.", "The remaining notes are on the crystal's structure and ground state.", "In our tests on oxides of divalent Mn or Ni, the gap in r²SCAN with a U was mostly too narrow, by up to 1.8 eV.", "r²SCAN+U can choose the wrong magnetic order, or give one to a crystal that really has none."], "caution": "The crystal's structure or ground state is in some doubt; see the notes after the results.", "values": {"sites": {"Na": {"Vzz_1e21_V_per_m2": 0.69, "asymmetry": 0.71, "Vzz_axis": "towards a neighbouring O", "isotope": "23Na", "quadrupole_coupling_size_MHz": 1.74, "highest_NQR_line_MHz": 0.943}, "Mn1": {"Vzz_1e21_V_per_m2": 2.6, "asymmetry": 0.74, "isotope": "55Mn", "quadrupole_coupling_size_MHz": 20.7, "highest_NQR_line_MHz": 5.73}, "Mn2": {"Vzz_1e21_V_per_m2": 5.19, "asymmetry": 0.17, "isotope": "55Mn", "quadrupole_coupling_size_MHz": 41.4, "highest_NQR_line_MHz": 12.3}, "Mn3": {"Vzz_1e21_V_per_m2": 3.14, "asymmetry": 0.39, "isotope": "55Mn", "quadrupole_coupling_size_MHz": 25.1, "highest_NQR_line_MHz": 7.32}, "P1": {"Vzz_1e21_V_per_m2": -4.77, "asymmetry": 0.78}, "P2": {"Vzz_1e21_V_per_m2": 7.89, "asymmetry": 0.12}, "P3": {"Vzz_1e21_V_per_m2": 6.07, "asymmetry": 0.07}, "P4": {"Vzz_1e21_V_per_m2": 6.25, "asymmetry": 0.28}, "O1": {"Vzz_1e21_V_per_m2": 8.66, "asymmetry": 0.32, "isotope": "17O", "quadrupole_coupling_size_MHz": 5.36, "highest_NQR_line_MHz": 1.58}, "O2": {"Vzz_1e21_V_per_m2": 8.94, "asymmetry": 0.19, "isotope": "17O", "quadrupole_coupling_size_MHz": 5.53, "highest_NQR_line_MHz": 1.65}, "O3": {"Vzz_1e21_V_per_m2": 8.99, "asymmetry": 0.41, "isotope": "17O", "quadrupole_coupling_size_MHz": 5.57, "highest_NQR_line_MHz": 1.62}, "O4": {"Vzz_1e21_V_per_m2": 9.11, "asymmetry": 0.13, "isotope": "17O", "quadrupole_coupling_size_MHz": 5.64, "highest_NQR_line_MHz": 1.69}, "O5": {"Vzz_1e21_V_per_m2": 9.37, "asymmetry": 0.42, "isotope": "17O", "quadrupole_coupling_size_MHz": 5.8, "highest_NQR_line_MHz": 1.68}, "O6": {"Vzz_1e21_V_per_m2": 9.14, "asymmetry": 0.57, "isotope": "17O", "quadrupole_coupling_size_MHz": 5.66, "highest_NQR_line_MHz": 1.61}, "O7": {"Vzz_1e21_V_per_m2": 9.22, "asymmetry": 0.42, "isotope": "17O", "quadrupole_coupling_size_MHz": 5.71, "highest_NQR_line_MHz": 1.66}, "O8": {"Vzz_1e21_V_per_m2": 9.02, "asymmetry": 0.59, "isotope": "17O", "quadrupole_coupling_size_MHz": 5.58, "highest_NQR_line_MHz": 1.58}, "O9": {"Vzz_1e21_V_per_m2": 9.27, "asymmetry": 0.46, "isotope": "17O", "quadrupole_coupling_size_MHz": 5.74, "highest_NQR_line_MHz": 1.66}, "O10": {"Vzz_1e21_V_per_m2": 9.13, "asymmetry": 0.46, "isotope": "17O", "quadrupole_coupling_size_MHz": 5.65, "highest_NQR_line_MHz": 1.63}, "O11": {"Vzz_1e21_V_per_m2": 14.7, "asymmetry": 0.18, "isotope": "17O", "quadrupole_coupling_size_MHz": 9.13, "highest_NQR_line_MHz": 2.72}, "O12": {"Vzz_1e21_V_per_m2": 9.1, "asymmetry": 0.36, "isotope": "17O", "quadrupole_coupling_size_MHz": 5.63, "highest_NQR_line_MHz": 1.65}, "O13": {"Vzz_1e21_V_per_m2": 13.4, "asymmetry": 0.38, "isotope": "17O", "quadrupole_coupling_size_MHz": 8.28, "highest_NQR_line_MHz": 2.42}}}, "structure": {"cell": {"a": 5.37, "b": 26.681, "c": 6.585, "beta": 107.34}, "sites": [["Na", "2e", 0.2301, 0.25, 0.4326], ["Mn", "4f", 0.1236, 0.6833, 0.2795], ["Mn", "4f", 0.1836, 0.5441, 0.6853], ["Mn", "4f", 0.2116, 0.0982, 0.0863], ["P", "2e", 0.4599, 0.25, 0.9132], ["P", "4f", 0.2463, 0.6679, 0.8064], ["P", "4f", 0.2884, 0.5245, 0.2048], ["P", "4f", 0.316, 0.1103, 0.6146], ["O", "2e", 0.1748, 0.25, 0.7871], ["O", "2e", 0.6464, 0.25, 0.781], ["O", "4f", 0.0673, 0.6651, 0.9473], ["O", "4f", 0.1187, 0.6943, 0.5989], ["O", "4f", 0.1265, 0.548, 0.9969], ["O", "4f", 0.1378, 0.5211, 0.367], ["O", "4f", 0.1422, 0.0956, 0.3943], ["O", "4f", 0.1545, 0.1224, 0.7651], ["O", "4f", 0.386, 0.6193, 0.7901], ["O", "4f", 0.4125, 0.0253, 0.1749], ["O", "4f", 0.4616, 0.0592, 0.7054], ["O", "4f", 0.4937, 0.6511, 0.3901], ["O", "4f", 0.4946, 0.7035, 0.9335]], "relaxed_in": "r²SCAN+U (U = 1.7 eV on Mn)", "starting_structure": "a measured one from the Crystallography Open Database"}, "ground_state": {"method": "r²SCAN+U", "program": "dft", "energy_above_hull_meV_per_atom": 0, "magnetic_order": "antiferromagnetic", "kind_of_order_is_decided_in_this_method": false}, "notes_on_the_results": {"notes": ["The remaining notes are on the crystal's structure and ground state.", "The magnetic order is undecided, since the lowest states are too close to rank with confidence.", "The gap depends on the order: in r²SCAN+U and on the same k-points, another state, with a net moment of 5.0 μB per formula unit, has a gap that is 0.16 eV narrower."]}, "run_times": {"this_property": ["r²SCAN+U single point with electric field gradients (76 atoms, 48 k-points, spin-polarised): 6.2 min on 16 vCPUs (AMD EPYC)."]}}